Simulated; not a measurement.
{"formula": "TbAl3(BO3)4", "space_group": "R32", "property": "second-order optical susceptibility", "method": {"name": "r²SCAN perturbation theory to third order, for the electrons at low frequency with the ions held", "program": "Our DFT code, with our own scripts for the figures over directions", "known_error": "In our tests on 17 crystals with gaps over 1.5 eV in r²SCAN, a main entry was typically 15% from the one measured with infrared light and at worst 3 times it, in NaNO₂, and small entries were far rougher."}, "notes": ["The response has local fields but no excitons, and keeps r²SCAN's own gap, which is about 6.3 eV on its k-mesh, though a mesh can miss the band edges.", "d is half of χ⁽²⁾, in Voigt's notation with x along a and z along c. Symmetry, and Kleinman's at low frequency, gives the entries that aren't listed, and all change sign in the inverted crystal.", "A powder's d is Kurtz and Perry's root mean square over orientations, which ignores phase matching. The largest d is a size, without its sign.", "The tests that give the known error had no compound of Tb.", "The remaining notes are on the crystal's structure and ground state.", "Tb is calculated as trivalent, with its 4f electrons held in the core, so their moment and levels are left out. Its PAW file is pslibrary's, regenerated with an added f projector that was set by agreement with VASP.", "Tb's filled 4f level can really lie above the anions' bands, and narrow the gap greatly.", "The gap in r²SCAN is usually too narrow, unless a real 4f level lies inside it."], "values": {"powder_d_pm_per_V": 1.28, "largest_d_with_pump_and_harmonic_polarised_alike_pm_per_V": 1.85, "light_polarised_for_that_d": "along a", "d_pm_per_V": {"d11": 1.85}, "refractive_indices_for_light_polarised": {"across c": 1.782, "along c": 1.709}, "miller_ratio_pm_per_V": 0.14}, "structure": {"cell": {"a": 9.291, "c": 7.231}, "sites": [["Tb", "3a", 0, 0, 0], ["Al", "9d", 0.5558, 0, 0], ["B", "3b", 0, 0, 0.5], ["B", "9e", 0.4428, 0, 0.5], ["O", "9e", 0.5912, 0, 0.5], ["O", "9e", 0.8512, 0, 0.5], ["O", "18f", 0.0332, 0.2175, 0.1885]], "relaxed_in": "r²SCAN", "starting_structure": "a measured one from the Crystallography Open Database"}, "ground_state": {"method": "r²SCAN", "program": "our DFT code", "energy_above_hull_meV_per_atom": 0, "magnetic_order_without_4f_moments": "none"}, "notes_on_the_results": {"notes": ["Miller's ratio is the powder's d over the cube of the mean linear susceptibility. The run bounds its own numerical error at 0.02 pm/V in an entry of d."]}, "run_times": {"this_property": ["Our DFT code, r²SCAN DFPT Raman tensors and χ⁽²⁾ with their ground state (20 atoms, 3×3×3 k-mesh, 4×4×4 k-mesh for the field's response in a reduced basis): 5.9 min on 16 vCPUs (AMD EPYC)."]}}